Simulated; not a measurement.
{"formula": "Rb2PtF6", "space_group": "P-3m1", "property": "Seebeck coefficient against doping and temperature", "of": {"carriers": "electrons"}, "method": {"name": "Boltzmann equation at a constant relaxation time, on r²SCAN's bands with spin–orbit coupling", "program": "The DFT code and BoltzTraP2 26.3.1", "known_error": "In our only tests with gaps over 1 eV in r²SCAN, on three oxides and TiCoSb, whose gaps reach 2.2 eV, it fell short of all 14 measured coefficients, typically by a third."}, "notes": ["BoltzTraP2 interpolated the bands from 51 k-points that symmetry leaves distinct, and misses further points near the edges by about 1 meV.", "Each mass is that of one parabolic band with as many electrons and the same conductivity or Seebeck coefficient.", "While one sign of carrier conducts, the coefficient depends on how the relaxation time changes with energy, and not on its length. The second set of values has scattering in proportion to the density of states, which in doped crystals missed measurements by more, nearly always falling short, and sometimes had the wrong sign.", "Doping only moves the Fermi level in the static crystal's bands, which is crude at 10²¹ per cm³. Phonon drag and polarons are left out, and whether the crystal can be so doped or so heated isn't calculated.", "The remaining notes are on the crystal's structure and ground state.", "In our tests on compounds of Rh, Ir, Pd, Pt or Au with oxygen or a halogen, the gap in r²SCAN was typically 30 to 50% narrower than HSE06's, which may itself be too wide.", "With spin–orbit coupling a gap in r²SCAN is usually too narrow, so it needn't be nearer the real one than the gap without."], "caution": "Some of these results are doubtful; see the notes after them.", "values": {"net_doping_per_cm3": [1e+18, 1e+19, 1e+20, 1e+21], "seebeck_coefficient_microvolt_per_K": {"300 K": [-794, -596, -397, -196], "600 K": [-829, -630, -432, -231], "900 K": [-845, -647, -448, -247]}, "seebeck_coefficient_with_scattering_by_density_of_states_microvolt_per_K": {"300 K": [-781, -583, -385, -191], "600 K": [-836, -638, -439, -240], "900 K": [-852, -654, -455, -254]}, "seebeck_coefficient_by_axis_microvolt_per_K": {"a": {"300 K": [-794, -596, -397, -197], "600 K": [-828, -630, -431, -230], "900 K": [-844, -646, -447, -246]}, "c": {"300 K": [-737, -539, -340, -143], "600 K": [-866, -668, -470, -283], "900 K": [-921, -723, -525, -330]}}, "conductivity_over_relaxation_time_1e18_per_ohm_m_s": {"300 K": [0.0047, 0.047, 0.47, 4.4], "600 K": [0.003, 0.03, 0.3, 2.8], "900 K": [0.0022, 0.022, 0.22, 2.1]}, "conductivity_over_relaxation_time_by_axis_1e18_per_ohm_m_s": {"a": {"300 K": [0.007, 0.07, 0.7, 6.5], "600 K": [0.0045, 0.045, 0.45, 4.2], "900 K": [0.0033, 0.033, 0.32, 3.1]}, "c": {"300 K": [9.3e-05, 0.00093, 0.0091, 0.071], "600 K": [5.2e-05, 0.00052, 0.0052, 0.048], "900 K": [5.1e-05, 0.00051, 0.005, 0.05]}}, "fermi_level_above_the_conduction_band_bottom_eV": {"300 K": [-0.19, -0.13, -0.07, -0.01], "600 K": [-0.43, -0.31, -0.19, -0.06], "900 K": [-0.67, -0.5, -0.32, -0.13]}, "conductivity_mass_in_electron_masses": {"300 K": [6.0, 6.0, 6.0, 6.5], "600 K": [9.3, 9.3, 9.4, 9.9], "900 K": [13, 13, 13, 14]}, "seebeck_mass_in_electron_masses": {"300 K": [10, 10, 10, 9.3], "600 K": [6.7, 6.7, 6.7, 6.2], "900 K": [5.1, 5.1, 5.0, 4.8]}, "highest_power_factor_over_relaxation_time_1e10_W_per_m_K2_s": {"300 K": 17, "600 K": 15, "900 K": 13}, "doping_at_that_power_factor_per_cm3": {"300 K": 1e+21, "600 K": 1e+21, "900 K": 1e+21}, "seebeck_coefficient_at_that_power_factor_microvolt_per_K": {"300 K": -196, "600 K": -231, "900 K": -247}, "gap_of_these_bands_eV": 3.02}, "structure": {"cell": {"a": 5.95, "c": 4.769}, "sites": [["Rb", "2d", "1/3", "2/3", 0.2891], ["Pt", "1a", 0, 0, 0], ["F", "6i", 0.1589, 0.8411, 0.7785]], "relaxed_in": "r²SCAN", "starting_structure": "a calculated one from the Materials Project"}, "ground_state": {"method": "r²SCAN", "program": "dft", "energy_above_hull_meV_per_atom": 0, "magnetic_order": "none"}, "notes_on_the_results": {"notes": ["The electrons are so heavy that they may hop rather than move in bands, which the calculation assumes.", "The bands have a gap of 3.02 eV, against a gap of 3.24 eV without spin–orbit coupling.", "Within 0.3 eV of their bottom, the conduction bands have minima at M (3 valleys) and at H (2 valleys, 0.14 eV higher). Valleys with a barrier of under 15 meV between them count as one.", "The values without an axis are for grains of all orientations side by side. It can conduct under 5% as well along c as it does at best, so the coefficient there is of little use.", "The highest power factor is sought among the dopings of 10¹⁷ to 10²¹ per cm³ that give the coefficient the carriers' own sign, and leave the Fermi level within 0.5 eV of the gap. At 300, 600 and 900 K it is still rising at one of those limits."]}, "run_times": {"this_property": ["r²SCAN+SOC single point with band energies, 2 runs (9 atoms, 80 k-points): 9 s (bands at 51 k-points) and 11 s (bands at 36 k-points) on 16 vCPUs (AMD EPYC).", "BoltzTraP2, band interpolation and Boltzmann transport (9 atoms, 5 bands, 51 irreducible k-points): 5 s on 4 vCPUs (Intel Xeon).", "BoltzTraP2, band interpolation and search for valleys (9 atoms, 5 bands, 51 irreducible k-points): 2 s on 4 vCPUs (Intel Xeon).", "Together these used 5.8 vCPU-minutes."]}}